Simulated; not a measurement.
{"formula": "C2H5N3S2", "space_group": "P2_1", "property": "spin–orbit splittings at the band edges", "method": {"name": "r²SCAN with spin–orbit coupling", "program": "dft", "known_error": "In our tests on 11 semiconductors with no atom heavier than tellurium, r²SCAN's split-off energies were typically 5% under the measured ones (in Carrier and Wei, arXiv:cond-mat/0403409), while its gaps are usually too narrow, and its spin splittings have had only one test against measurement (Sakano et al., arXiv:1205.3005)."}, "notes": ["The bands, and so the gap, were made self-consistent with spin–orbit coupling, with no atom moved.", "Coordinates of k are in the reciprocal axes of the conventional cell.", "The remaining notes are on the crystal's structure and ground state.", "In a crystal of molecules, the gap in r²SCAN+rVV10 was typically 35 to 45% narrower than by G₀W₀ in our tests."], "caution": "The crystal's structure or ground state is in some doubt; see the notes after the results.", "values": {"r²SCAN_gap_without_the_coupling_eV": 2.4, "r²SCAN_gap_with_the_coupling_eV": 2.4, "valence_top_at": "Γ", "conduction_bottom_at": "near k = (0.29, 0, −0.62)", "valence_spin_splitting_meV": 0, "valence_spin_splitting_coefficient_α_eV_Å": "under 0.05", "conduction_spin_splitting_meV": 1}, "structure": {"cell": {"a": 4.18, "b": 10.269, "c": 12.738, "beta": 108.19}, "sites": [["C", "2a", 0.0447, 0, 0.152], ["C", "2a", 0.1208, 0.5314, 0.6765], ["C", "2a", 0.3969, 0.4867, 0.3392], ["C", "2a", 0.4363, 0.9657, 0.8336], ["H", "2a", -0.0029, 0.6614, 0.9443], ["H", "2a", 0.1619, 0.0247, 1.0091], ["H", "2a", 0.1514, 0.8357, 0.242], ["H", "2a", 0.1262, 0.3328, 0.3711], ["H", "2a", 0.213, 0.6501, 0.8112], ["H", "2a", 0.2162, 0.4548, 0.469], ["H", "2a", 0.2867, 0.8404, 0.1229], ["H", "2a", 0.3611, 0.1522, 0.676], ["H", "2a", 0.386, 0.3282, 0.2466], ["H", "2a", 0.4929, 0.6412, 0.4409], ["N", "2a", 0.066, 0.0662, 0.0654], ["N", "2a", 0.1098, 0.5614, 0.7817], ["N", "2a", 0.1644, 0.8809, 0.1719], ["N", "2a", 0.2353, 0.4206, 0.3962], ["N", "2a", 0.4305, 0.4257, 0.2478], ["N", "2a", 0.5229, 0.6027, 0.3714], ["S", "2a", 0.0133, 0.8886, 0.3859], ["S", "2a", 0.2798, 0.6539, 0.6173], ["S", "2a", 0.3138, 0.1196, 0.8439], ["S", "2a", 0.4169, 0.843, 0.9222]], "relaxed_in": "r²SCAN+rVV10", "starting_structure": "a calculated one from the Materials Project"}, "ground_state": {"method": "r²SCAN+rVV10", "program": "dft", "energy_above_hull_meV_per_atom": 71, "magnetic_order": "none"}, "notes_on_the_results": {"notes": ["Without the coupling, neither edge is a threefold level that lies clear of the other bands, so no split-off energy is given.", "Spins at the valence edge: the band's two branches lie within 1 meV of each other. Near Γ they have no splitting that is linear in k, or one with a coefficient under 0.05 eV Å. The fit gives about 0.019, which is too small to be resolved here.", "Spins at the conduction edge: the band's two branches lie within 1 meV of each other. The edge is a valley away from the k-points at which time reversal makes them meet, so it has no linear coefficient.", "The remaining notes are on the crystal's structure and ground state.", "Learned potentials relaxed some other structures of this formula and put them higher, and DFT didn't calculate them, so one may still be lower."]}, "run_times": {"this_property": ["r²SCAN single point, 2 runs (48 atoms): 15 s (20 k-points) and 38 s (84 k-points) on 16 vCPUs (Intel Xeon).", "r²SCAN single point with band energies, 2 runs (48 atoms, 20 k-points): 19 s (bands at 40 k-points) and 39 s (bands at 60 k-points) on 16 vCPUs (Intel Xeon).", "r²SCAN+SOC single point with band energies (48 atoms, 20 k-points, with a search for the band edges over many further k-points): 1.9 min on 16 vCPUs (Intel Xeon).", "Together these used 60 vCPU-minutes."]}}